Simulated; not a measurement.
{"formula": "CrHfTiO6", "space_group": "P4_2nm", "property": "electric field gradients and quadrupole couplings", "method": {"name": "r²SCAN+U (U = 1 eV on Cr and 1.4 eV on Ti)", "program": "dft", "known_error": "In our tests on 74 crystals, none a known magnet or with a U, 83 quadrupole couplings lay typically 10% from the measured ones, but small ones can be far off, and in four salts with nearly degenerate d orbitals Fe's Mössbauer splittings were mostly 1.6 to 3 times too large."}, "notes": ["The gradients are for atoms at rest. Vzz is the tensor's principal value of largest size. A coupling is the size of eQVzz/h, for the isotope's tabulated quadrupole moment Q (Stone, IAEA, INDC(NDS)-0833, 2021). A site's number counts its element's sites in the structure's order.", "Spin–orbit coupling is left out, which can move the gradients at and beside Hf. In our tests it moved some heavy elements' by next to nothing, and Bi's in Bi₂Se₃ by over half.", "The gradients are those of the magnetic state, whose order, uneven filling of the orbitals or slight distortion can give a site a gradient or an asymmetry that the structure's symmetry forbids. Where it makes a site's atoms differ, the largest is given. An NQR line leaves out the hyperfine field of that order, which would split it.", "The remaining notes are on the crystal's structure and ground state.", "r²SCAN+U can choose the wrong magnetic order, or give one to a crystal that really has none."], "caution": "The crystal's structure or ground state is in some doubt; see the notes after the results.", "values": {"sites": {"Cr": {"Vzz_1e21_V_per_m2": -8.54, "asymmetry": 0.26, "isotope": "53Cr", "quadrupole_coupling_size_MHz": 31.0, "highest_NQR_line_MHz": 15.7}, "Hf": {"Vzz_1e21_V_per_m2": 17.5, "asymmetry": 0.04, "isotope": "177Hf", "quadrupole_coupling_size_MHz": 1426, "highest_NQR_line_MHz": 305}, "Ti": {"Vzz_1e21_V_per_m2": 2.65, "asymmetry": 0.2, "Vzz_axis": "at right angles to c", "isotope": "49Ti", "quadrupole_coupling_size_MHz": 15.8, "highest_NQR_line_MHz": 3.38}, "O1": {"Vzz_1e21_V_per_m2": 3.55, "asymmetry": 0.66, "isotope": "17O", "quadrupole_coupling_size_MHz": 2.2, "highest_NQR_line_MHz": 0.616}, "O2": {"Vzz_1e21_V_per_m2": 4.81, "asymmetry": 0.53, "isotope": "17O", "quadrupole_coupling_size_MHz": 2.98, "highest_NQR_line_MHz": 0.852}, "O3": {"Vzz_1e21_V_per_m2": 4.48, "asymmetry": 0.11, "isotope": "17O", "quadrupole_coupling_size_MHz": 2.77, "highest_NQR_line_MHz": 0.83}}}, "structure": {"cell": {"a": 4.616, "c": 9.126}, "sites": [["Cr", "2a", 0, 0, 0], ["Hf", "2a", 0, 0, 0.3308], ["Ti", "2a", 0, 0, 0.6694], ["O", "4c", 0.1859, 0.1859, 0.8353], ["O", "4c", 0.2013, 0.2013, 0.1562], ["O", "4c", 0.2083, 0.2083, 0.506]], "relaxed_in": "r²SCAN+U (U = 1 eV on Cr and 1.4 eV on Ti)", "starting_structure": "a calculated one from the Alexandria database"}, "ground_state": {"method": "r²SCAN+U", "program": "dft", "energy_above_hull_meV_per_atom": 90, "magnetic_order": "ferromagnetic"}, "notes_on_the_results": {"notes": ["The remaining notes are on the crystal's structure and ground state.", "The electrons with a U may settle in several states, and this is the lowest that a search found in this cell.", "In our tests on oxides of tetravalent or pentavalent Cr, so narrow a gap in r²SCAN with a U was typically a quarter of HSE06's. So it may be several times too narrow, though the only one that we could set against measurement was too wide."]}, "run_times": {"this_property": ["r²SCAN+U single point with electric field gradients (18 atoms, 196 k-points, spin-polarised): 91 s on 4 vCPUs (AMD EPYC)."]}}